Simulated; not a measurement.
{"material": "amorphous Al₂₉Hf₂₈Y₂₂Zr₂₁ oxide", "nominal_atomic_percent": {"Al": 10.56, "Hf": 10.2, "O": 63.57, "Y": 8.01, "Zr": 7.65}, "how_its_cells_were_made": "The learned potential PET-MAD-S 1.6 cooled 6 melts of about 98 atoms (starting temperature 4100 to 4500 K) at 90 to 99 K/ps, with its pressure corrected to DFT's, to 45% of their starting temperature, and then to 300 K in a few ps. VASP, in r²SCAN+rVV10 without spin, then relaxed each glass's atoms and volume at 0 K. Springs kept the hot anions from pairing. So fast a quench leaves more disorder than a real glass has, and the composition may really crystallise or unmix.", "cell": "Number 3 of 6. One cell's values scatter about the glass's.", "atoms_in_the_cell": {"Al": 11, "Hf": 10, "O": 63, "Y": 7, "Zr": 8}, "structure": {"method": "A learned potential's quench, last relaxed in r²SCAN+rVV10 by our DFT code.", "cubic_cell_side_angstrom": 10.61, "positions_angstrom": {"Al": [[6.48, 8.59, 7.06], [6.15, 4.92, 10.42], [0.08, 4.93, 10.15], [1.14, 8.97, 4.99], [10.5, 6.41, 3.03], [9.88, 7.62, 0.84], [3.1, 9.07, 9.84], [4.39, 6.42, 8.2], [7.36, 2.46, 0.69], [7.35, 2.52, 3.97], [1.56, 4.8, 7.96]], "Hf": [[10.14, 3.67, 5.57], [7.96, 7.02, 9.23], [6.14, 0.18, 9.16], [2.16, 1.6, 0.93], [8.51, 3.26, 8.38], [5.56, 8.24, 1.0], [4.18, 3.3, 9.02], [6.93, 10.5, 2.4], [2.43, 1.35, 4.24], [9.96, 3.18, 2.22]], "O": [[10.41, 4.1, 8.62], [5.21, 9.56, 2.69], [4.59, 5.31, 9.58], [1.73, 9.94, 3.44], [7.45, 1.43, 7.98], [7.08, 8.95, 8.74], [0.52, 8.38, 6.56], [10.33, 4.74, 3.61], [4.08, 2.73, 4.84], [8.81, 2.46, 10.18], [7.06, 0.71, 0.28], [7.96, 6.33, 4.86], [3.24, 0.63, 6.0], [2.38, 3.16, 8.05], [0.79, 5.09, 6.31], [10.45, 9.3, 1.61], [2.8, 7.32, 3.03], [4.85, 9.65, 10.16], [5.58, 10.26, 7.14], [9.11, 2.47, 4.14], [3.26, 3.12, 0.23], [9.49, 6.16, 10.41], [0.14, 10.57, 5.15], [0.83, 6.8, 1.56], [9.12, 1.21, 1.82], [3.54, 1.64, 2.57], [0.61, 4.0, 0.95], [8.15, 3.84, 1.67], [3.77, 8.02, 8.43], [1.65, 5.56, 9.59], [4.56, 1.39, 8.54], [5.24, 8.33, 5.83], [3.55, 7.71, 0.59], [9.02, 6.94, 2.26], [2.8, 8.52, 5.33], [3.19, 5.5, 7.3], [0.09, 7.7, 4.22], [3.01, 4.42, 2.93], [6.07, 3.12, 10.21], [6.63, 6.65, 0.18], [0.9, 1.69, 2.61], [4.62, 5.82, 4.9], [8.05, 8.88, 6.23], [9.95, 2.17, 6.95], [5.69, 7.08, 2.65], [1.37, 2.77, 5.07], [9.39, 7.0, 7.79], [9.31, 8.54, 10.0], [0.77, 1.29, 10.14], [6.46, 4.01, 4.04], [7.5, 4.93, 9.08], [10.03, 10.4, 8.23], [1.37, 8.43, 10.16], [8.37, 4.13, 6.45], [6.76, 1.46, 5.25], [7.39, 9.04, 1.21], [5.42, 4.71, 1.5], [2.68, 10.3, 0.69], [6.16, 6.79, 7.67], [8.31, 10.26, 3.83], [5.34, 3.54, 7.21], [2.25, 9.97, 8.33], [6.52, 1.96, 2.45]], "Y": [[9.38, 0.23, 10.41], [2.84, 5.5, 0.95], [1.16, 1.3, 7.98], [2.79, 4.66, 5.21], [7.3, 5.71, 2.7], [8.67, 0.43, 6.23], [6.45, 5.16, 6.05]], "Zr": [[5.14, 1.71, 6.42], [9.31, 7.41, 5.84], [0.24, 8.59, 8.53], [10.18, 0.02, 3.13], [3.65, 9.38, 6.87], [4.68, 3.37, 2.82], [4.44, 7.65, 4.11], [1.95, 8.64, 1.75]]}}, "density": {"method": "The volume that VASP's r²SCAN+rVV10 gave after the learned potential's quench.", "known_error": "It was 4% from the measured density (root mean square) in 45 oxide glasses and dense films.", "g_per_cm3": 6.18}, "thermal_conductivity": {"method": "Calculated by the harmonic theory of Allen and Feldman, in r²SCAN+rVV10 without spin, by our plane-wave PAW DFT code. That relaxed the cell's atoms again at its volume, to 0.003 eV/Å, and found its force constants by perturbation theory, at 500 eV and Γ. They were interpolated to 4×4×4 wavevectors, with the long-ranged forces of the Born charges. A mode's diffusivity sums its couplings to the others by the heat flux, and we gave that sum's delta function a Gaussian's standard deviation of 1.3 meV, which is four spacings of the lower half of the modes. The modes have Bose–Einstein statistics, and the structure is frozen at every temperature. Anharmonicity, the long free paths of sound waves, any electrons' heat and a film's interfaces are left out.", "known_error": "It usually reads low, and it failed its check on films. For about 55 bulk oxide glasses at room temperature, it gave a median 0.8 of the measured value, and 0.65 to 1.1 for eight in ten. About a quarter of those were measured as diffusivities, which we multiplied by our own heat capacities. For 19 oxide and nitride films the median was 0.8 too, but that range was 0.5 to 1.6, and it predicted the changes between one laboratory's films no better than assuming none. In–Zn and In–Ga–Zn oxides read 0.45 to 0.75, and no oxide of Hf or Zr could be checked. Other temperatures are nearly unchecked, and the cold values can be much lower still, as Si₃N₄'s was at 100 K.", "at_300_k_w_per_m_k": 0.923, "along_x_y_and_z_at_300_k_w_per_m_k": [0.906, 0.889, 0.973], "by_temperature_w_per_m_k": {"100 K": 0.429, "150 K": 0.612, "200 K": 0.75, "250 K": 0.85, "300 K": 0.923, "400 K": 1.01, "500 K": 1.07, "600 K": 1.1}}, "dielectric_response": {"method": "Perturbation theory in r²SCAN+rVV10 by our DFT code, on a shifted 2×2×2 mesh, with the ions' part from the harmonic modes at Γ. One soft mode can dominate that part in a cell.", "known_error": "These weren't themselves checked against measurements. In 356 oxide cells both constants were a median 2% above those of a method in VASP, whose static constant erred by about 25% against measured oxides. That one was 1.6 to 1.8 times too high for five of nine films with much La or Zr, and only 0.4 to 0.6 of the four highest measured constants, those of Nb₂O₅, SrTa₂O₆, LaLuO₃ and a bismuth borate.", "electronic_dielectric_constant": 3.98, "static_dielectric_constant": 18.1, "mean_born_charges_e": {"Al": 3.0, "Hf": 4.86, "O": -2.34, "Y": 3.95, "Zr": 4.79}}, "run_times": ["r²SCAN+rVV10 relaxation, perturbation theory with a field and Allen–Feldman sums in our DFT code (99 atoms): 566 s on 16 vCPUs (AMD EPYC)."]}